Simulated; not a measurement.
{"material": "A free film of polar orthorhombic (Pca2₁) Hf0.5Zr0.5O2 with (011) faces, 4 layers of cations thick, at its crystal's own lattice, with 1 × (F⁻ added on the polarisation's positive face and O replaced by F on its negative one) in the cell", "series": ["A free film of polar orthorhombic (Pca2₁) Hf0.5Zr0.5O2 with (011) faces, at its crystal's own lattice, with 1 × (F⁻ added on the polarisation's positive face and O replaced by F on its negative one) in the cell. What changes is the thickness.", "A free film of polar orthorhombic (Pca2₁) Hf0.5Zr0.5O2 with (011) faces, 4 layers of cations thick, at its crystal's own lattice. What changes is what cancels the polarisation's bound charge.", "A free film of a compound in the phase polar orthorhombic (Pca2₁) with (011) faces, 4 layers of cations thick, at its crystal's own lattice, with 1 × (F⁻ added on the polarisation's positive face and O replaced by F on its negative one) in the cell. What changes is the compound."], "method": "Plane-wave PAW DFT in VASP 6.6.1, with static nuclei and a 600 eV cutoff, on a neutral periodic film of Zr4Hf4O15F2 with 14 Å of vacuum and a dipole correction. It was cut from the crystal's r²SCAN+rVV10 structure (indexed on a cell of 5.248, 5.039 and 5.061 Å at 90.0°, 90.2° and 90.0°), with a face of 5.248 × 7.142 Å at 89.9°. Hf and Zr fill alternate planes, which cross the film. Energies are on a 2×1 k-mesh that is shifted off Γ. Levels are on a 2×2 one with Γ, which can miss a band's edge, and so are HSE06's energies, as differences from r²SCAN+rVV10's. One-shot HSE06 is HSE06's energy and levels on r²SCAN+rVV10's orbitals, without self-consistency. There is no vibrational energy, substrate or electrode. The learned potential PET-MAD, with an electrostatic term of ours, relaxed 1024 arrangements of a face on 2 cuts of the crystal, with the inside held, and then 32 whole films. With its steps, r²SCAN+rVV10 relaxed 2 structures, and this is the lowest that keeps the phase. The others ended +0.04 eV from it. No larger cell was searched, and no other phase unless the film fell into it. Every atom was free, with no symmetry. The other functionals' values are single points on that structure and on its crystal's. By our own marks, a film keeps its phase if at most a twentieth of its middle layers' bonds break, as few are new, and as vectors they lie within 0.35 Å of the crystal's on average. A bond that moves by over 1.2 Å counts as broken.", "known_errors": ["We have no measured energy for this sort of ending.", "The crystals' ionisation energies in HSE06, one-shot or self-consistent, against 9 from photoemission on oxides and GaN: 7% off on average (our mark is 10%), and 3 are too large in size; the changes between them are 71% off (mark 50%), and 24 of 27 go the right way. This missed our marks.", "A search with twice the effort, from another seed, found a lower form, by over 0.02 J/m², in 3 of 34 films with an ending or moved ions that keep their phase. The largest gain was 0.09 J/m², or 8% of their mean surface energy.", "The records give the forms so found, but a film with no such start may have missed as much.", "In PBEsol, Quantum ESPRESSO's energies for each area differ from VASP's by 1.1% on average, in 82 of our bare films.", "On average over the 306 of our bare Hf0.5Zr0.5O2 films that had both, one-shot HSE06 differs from self-consistent HSE06 by 0.2% in the energy for each area, +0.05 eV (+0.6%) in the ionisation energy and +0.13 eV (+2.4%) in the gap."], "doubts": ["Some of these results are doubtful; see the notes after them."], "thickness_at_the_crystal's_density_nm": 0.71, "r²SCAN+rVV10_phase": "Of the 31 bonds that its middle has as cut, it has broken 0, and it has made 1 new. As vectors they lie 0.23 Å from the crystal's. The coordination there is 6.5. So it keeps its phase.", "energies": {"about": "The film's energy over that of its crystal and the gases, for the area of its two faces, so it's their mean. The cell takes up 2 HF and gives off 1 H2O, as free molecules at 0 K.", "surface_energy_J_per_m2": {"r²SCAN+rVV10": 1.09, "r²SCAN": 0.861, "PBEsol": 0.806, "LDA": 0.986, "one-shot HSE06": 0.768, "HSE06": 0.765, "spread_as_percent_of_the_main_value": 30}, "the_compound's_usual_phase": "monoclinic (P2₁/c)", "the_film's_energy_over_that_phase's_crystal_and_the_gases_meV_per_cation": {"r²SCAN+rVV10": 676.2, "r²SCAN": 558.4, "PBEsol": 526.7, "LDA": 620.0, "one-shot HSE06": 515.4, "HSE06": 514.1}, "its_own_crystal's_part_of_that_meV_per_cation": {"r²SCAN+rVV10": 38.7, "r²SCAN": 54.6, "PBEsol": 55.2, "LDA": 43.3, "one-shot HSE06": 66.1, "HSE06": 66.5}, "energy_of_the_change_from_the_bare_film_eV": {"for": "each pair of charges", "r²SCAN+rVV10": -4.368, "r²SCAN": -4.29, "PBEsol": -4.041, "LDA": -4.37, "one-shot HSE06": -4.105, "HSE06": -4.107, "methods_agree_on_the_sign": "yes"}}, "r²SCAN+rVV10_stress": {"about": "The film's stress beyond its crystal's, as the mean of its two faces. It's positive where a face would shrink, and x is along the cell's first axis.", "surface_stress_N_per_m": {"xx": -0.69, "yy": 3.32, "xy": 0.01}}, "r²SCAN+rVV10_polarisation": {"the_crystal's_bound_charge_by_formal_charges": "0.91 e on each face of the cell (39 μC/cm²), positive on the bottom", "opposite_charge_of_the_moved_ions_e": 1, "cations'_mean_shift_against_the_anions_along_x_y_and_the_normal_A": {"in_the_crystal": [0.016, 0.204, -0.203], "in_the_film's_middle": [0.001, 0.228, -0.222]}, "about_that_shift": "The film's is the crystal's, plus the mean change in each middle cation's offset from the centre of the 8 anions that are its nearest in the unstrained crystal.", "that_shift_in_the_middle_along_the_crystal's_as_percent_of_it": 110}, "levels_eV": {"the_top's_vacuum_over_the_bottom's": {"r²SCAN+rVV10": -1.87, "r²SCAN": -1.88, "PBEsol": -1.75, "LDA": -1.74, "HSE06": -1.99}, "about_the_edges": "Against the vacuum beside each face. The film's own edges are its last filled and first empty levels, wherever in the film they lie. The crystal's edges are those of the bulk, placed by the mean potential at the middle layers' cations, so they leave out surface states and confinement.", "the_film's_own_edges": {"r²SCAN+rVV10": {"top": {"ionisation_energy": 6.52, "electron_affinity": 2.22}, "bottom": {"ionisation_energy": 8.39, "electron_affinity": 4.09}, "gap": 4.31}, "one-shot HSE06": {"top": {"ionisation_energy": 7.27, "electron_affinity": 1.75}, "bottom": {"ionisation_energy": 9.14, "electron_affinity": 3.62}, "gap": 5.52}, "HSE06": {"top": {"ionisation_energy": 7.18, "electron_affinity": 1.82}, "bottom": {"ionisation_energy": 9.17, "electron_affinity": 3.8}, "gap": 5.37}}, "the_crystal's_edges": {"r²SCAN+rVV10": {"top": {"ionisation_energy": 6.68, "electron_affinity": 2.11}, "bottom": {"ionisation_energy": 8.55, "electron_affinity": 3.98}, "gap": 4.58}, "one-shot HSE06": {"top": {"ionisation_energy": 7.44, "electron_affinity": 1.64}, "bottom": {"ionisation_energy": 9.31, "electron_affinity": 3.51}, "gap": 5.79}, "HSE06": {"top": {"ionisation_energy": 7.38, "electron_affinity": 1.67}, "bottom": {"ionisation_energy": 9.37, "electron_affinity": 3.66}, "gap": 5.71}}, "change_in_the_crystal's_ionisation_energy_from_the_bare_film_as_the_faces'_mean": {"r²SCAN+rVV10": 1.11, "one-shot HSE06": 1.1, "HSE06": 1.16, "methods_agree_on_the_sign": "yes"}}, "r²SCAN+rVV10_structure": {"about": "Coordinations are Hoppe's effective ones, with their weighted bond lengths. An anion's charge is Bader's, with its hydrogens'. A face's anions are those down to 1.2 Å under its outer layer of cations.", "space_group_within_0.05_A": "P1", "its_cut_leaves_two_like_faces": false, "the_crystal": {"coordination": 6.8, "bond_A": 2.139, "bader_charge_e": 2.67, "anions": ["4 O on 3 cations at 2.11 Å, -1.33 e", "4 O on 4 cations at 2.18 Å, -1.34 e"]}, "layers_of_cations_from_the_top": {"coordination": [5.2, 6.6, 6.4, 5.6], "bond_A": [2.076, 2.137, 2.13, 2.076], "bader_charge_e": [2.61, 2.68, 2.64, 2.63]}, "spacings_between_them_A": [1.551, 2.053, 1.354], "their_changes_from_the_crystal's_percent": [-12.7, 14.4, -23.8], "each_face's_anions_and_any_foreign_ones_inside": {"top": ["1 F on 2 cations at 2.20 Å, -0.79 e", "1 O on 2 cations at 2.01 Å, -1.26 e", "3 O on 3 cations at 2.11 Å, -1.31 e"], "bottom": ["1 F on 1 cation at 1.90 Å, -0.69 e", "1 O on 2 cations at 1.98 Å, -1.24 e", "3 O on 3 cations at 2.09 Å, -1.29 e"]}, "cell_A": [[5.248, 0.0, 0.0], [0.018, 7.142, 0.0], [0.0, 0.0, 21.9]], "fractional_positions": {"O": "0.4234 0.9752 0.6799; 0.2673 0.5075 0.6559; 0.7277 0.4662 0.6460; 0.1151 0.2141 0.5992; 0.2263 0.7585 0.5720; 0.6116 0.1335 0.5703; 0.7248 0.7190 0.5584; 0.8415 0.3807 0.5072; 0.3062 0.4692 0.5026; 0.2470 0.0201 0.4892; 0.7496 0.9701 0.4726; 0.6693 0.6148 0.4208; 0.1580 0.7395 0.4205; 0.2537 0.2523 0.4026; 0.7677 0.2424 0.4002", "F": "0.8749 0.8732 0.6495; 0.9911 0.9487 0.3201", "Zr": "0.4521 0.2319 0.6447; 0.9579 0.9821 0.5575; 0.4628 0.7438 0.4807; 0.0024 0.4725 0.4273", "Hf": "0.5072 0.7287 0.6385; 0.0071 0.5000 0.5841; 0.5235 0.2350 0.4735; 0.0212 0.0228 0.4031"}}, "notes_on_the_results": {"doubts": ["The bare film that its change counts from is only metastable, 0.52 J/m² over one that has left the phase, in r²SCAN+rVV10."]}, "run_times": ["a crystal's r²SCAN+rVV10 relaxation in VASP, with steps from PET-MAD, 5 runs (12 to 24 atoms): 246 to 776 s each on 16 vCPUs (AMD EPYC, Intel Xeon).", "a search of the faces with the learned potential PET-MAD, 6 runs (24 to 25 atoms): 144 to 758 s each on 16 vCPUs (AMD EPYC, Intel Xeon).", "a film's r²SCAN+rVV10 relaxation in VASP, with steps from PET-MAD, 8 runs (24 to 25 atoms): 312 to 2,205 s each on 8 vCPUs (AMD EPYC).", "relaxations with the learned potential PET-MAD, 2 runs (24 to 25 atoms): 22 to 55 s each on 8 vCPUs (AMD EPYC).", "a film's single points in VASP, in r²SCAN+rVV10, r²SCAN, PBEsol and the LDA, with Bader's charges by critic2, 2 runs (24 to 25 atoms): 496 to 572 s each on 8 vCPUs (AMD EPYC).", "a film's one-shot HSE06 single point in VASP, after one in r²SCAN+rVV10, 2 runs (24 to 25 atoms): 244 to 288 s each on 16 vCPUs (AMD EPYC).", "a film's HSE06 single point in VASP, after one in r²SCAN+rVV10, 2 runs (24 to 25 atoms): 1,137 to 1,671 s each on 16 vCPUs (AMD EPYC).", "a crystal's single points in VASP, in r²SCAN+rVV10, r²SCAN, PBEsol and the LDA, with Bader's charges by critic2 (12 atoms): 135 s on 8 vCPUs (AMD EPYC).", "a crystal's one-shot HSE06 single point in VASP, after one in r²SCAN+rVV10, 3 runs (12 atoms): 174 to 210 s each on 8 vCPUs (AMD EPYC).", "a crystal's HSE06 single point in VASP, after one in r²SCAN+rVV10, 3 runs (12 atoms): 929 to 1,441 s each on 32 vCPUs (AMD EPYC).", "a crystal's single points in VASP, in r²SCAN+rVV10, r²SCAN, PBEsol and the LDA, with Bader's charges by critic2, 2 runs (12 atoms): 169 to 322 s each on 16 vCPUs (AMD EPYC).", "a molecule's r²SCAN+rVV10 relaxation in VASP, and its single points in the other functionals, 2 runs (2 to 3 atoms): 457 to 496 s each on 16 vCPUs (AMD EPYC)."]}